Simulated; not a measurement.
{"formula": "RaLaEuZnO5", "space_group": "Fmmm", "property": "band gap", "method": {"name": "HSE06, without phonons or spin–orbit coupling", "program": "dft", "known_error": "We have no test on trivalent europium, whose empty 4f level may set the gap, and in our tests on three chalcogenides of divalent europium, whose gaps start from 4f levels, HSE06 was 1 to 1.5 eV narrower than the measured gap."}, "notes": ["The least direct gap is taken within one spin.", "Spin–orbit coupling, which is left out, splits a partly filled f shell, and may change this gap markedly.", "Coordinates of k are in the reciprocal axes of the conventional cell.", "The remaining notes are on the crystal's structure and ground state.", "Nearly all the compounds of Ra from which the hull is built are copies of like elements' compounds, so a missing competing phase is likelier than usual.", "r²SCAN puts Eu's filled 4f levels too high, which narrows the gap of a compound of divalent Eu or closes it, and its volume can be 5% too small. It also binds trivalent Eu too weakly, by about 0.6 eV for each Eu atom beyond its usual error, in our test against measurement.", "r²SCAN can choose the wrong magnetic order, or give one to a crystal that really has none."], "caution": "The crystal's structure or ground state is in some doubt; see the notes after the results.", "values": {"band_gap_eV": 2.31, "gap_type": "indirect, but nearly direct", "valence_top_at": "Γ", "conduction_bottom_at": "zone-boundary point k = (0, 0, 1)", "least_direct_gap_eV": 2.33, "least_direct_gap_at": "Γ", "band_gap_with_spin_orbit_eV": null}, "structure": {"cell": {"a": 9.596, "b": 9.753, "c": 11.641}, "sites": [["Ra", "8f", 0.25, 0.25, 0.25], ["La", "8h", 0, 0.1757, 0], ["Eu", "8g", 0.3247, 0, 0], ["Zn", "8i", 0, 0, 0.2493], ["O", "8e", 0.25, 0.25, 0], ["O", "16m", 0, 0.1395, 0.3693], ["O", "16n", 0.1466, 0, 0.1304]], "relaxed_in": "r²SCAN", "starting_structure": "a guess, made by putting other elements into another crystal's structure, with its cell estimated from like compounds, by learned potentials and a fit to DFT's volumes"}, "ground_state": {"method": "r²SCAN", "program": "dft", "energy_above_hull_meV_per_atom": 23, "band_gap_eV": 0.11, "band_gap_with_spin_orbit_eV": 0.12, "magnetic_order": "ferromagnetic", "kind_of_order_is_decided_in_this_method": false}, "notes_on_the_results": {"notes": ["Both edges belong to the majority spin.", "HSE06 with spin–orbit coupling isn't set up here for magnets. The change that the coupling makes in r²SCAN would leave a gap of 2.32 eV, but what it does to this partly filled shell there needn't hold in HSE06.", "The remaining notes are on the crystal's structure and ground state.", "Its Eu has a moment of about 6 μB, which marks it as trivalent, or nearly so. The real trivalent ion has no moment in its ground state, since its orbital moment, which is left out here, cancels its spin. r²SCAN also puts its one empty majority-spin 4f level at or just above the Fermi level, which closes any real gap or makes it far too narrow.", "A distortion to a lower symmetry shifts atoms by up to 0.04 Å, which is averaged out in the structure that is given."]}, "run_times": {"this_property": ["HSE06 single point with band energies (18 atoms, 3×3×3 k-mesh, bands at 7 k-points, spin-polarised): 35 s on 32 vCPUs (AMD EPYC)."]}}